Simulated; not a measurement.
{"fragment": "Ta(CH3)2", "formula": "TaC2H6", "face": "Al₃Ta(110)", "about": "Part of a network of reactions for the thermal atomic layer deposition of Al3Ta on itself. The slab was cut from the crystal at rev-vdW-DF2's lattice (a = 3.846, c = 8.550 Å), and is 8.1 Å thick, with its lowest 57% of atoms held and Al outermost. In rev-vdW-DF2 it had the lowest surface energy of 23 endings of 9 low-index faces that aren't polar, each in its smallest cell, at chemical potentials midway between those of the film's equilibria with its two neighbouring solids. In rev-vdW-DF2's tests of this slab with Cl, CO and an adatom, a finer k-mesh than the energies' moved an energy of adsorption by up to 0.01 eV (0.7%), a wider cell (where the site was the same) by 0.01 eV (0.6%), and more held layers by 0.04 eV (2.3%), where the percentages are of those energies' mean size.", "method": "Plane-wave PAW DFT. rev-vdW-DF2 made the structures and vibrations, from starts that learned potentials proposed, and r²SCAN+rVV10, optB88-vdW and RPBE are single points on those structures. optB88-vdW is close kin to rev-vdW-DF2, so their agreement shows little, and RPBE has no dispersion, so it binds large fragments too weakly. A star marks what is adsorbed. Each fragment is alone in its cell on a clean face, where a film that grows is crowded and rough. Energies are electronic, with no zero-point energy unless they say so. The slab is Al66Ta18, with its lowest 48 atoms held, in a cell of 1.40 nm² by 25 Å, with a dipole correction. Its k-mesh is 2×2 shifted for structures and 3×3 for energies, which are extrapolated from a Gaussian smearing of 0.2 eV. Each energy had a search for lower electronic states. rev-vdW-DF2's also tested for a magnet, and the other methods have spin only where it found one. Free molecules and solids were relaxed in rev-vdW-DF2 too, in cells and meshes of their own, and each method has one cutoff for them and the slab. Atoms count as bonded within 1.22 times the sum of their covalent radii plus 0.1 Å, and hollows of different stacking aren't told apart. Wavenumbers are with the slab held still, so by the reduced mass the stretch of a bond to one of its atoms is too low, by up to about half where that atom is much the lighter.", "search": "The learned potential PET-MAD relaxed 112 starts, which were made by docking it at random sites. It then tried 64 changes to the lowest. Another learned potential relaxed 144 more starts. DFT relaxed 5 of the proposed structures.", "known_errors": ["Against 9 binding energies of H, O and small molecules on Ru, Rh and Ir, derived from measurements, the mean absolute error was 0.33 eV (29% of the mean size) in rev-vdW-DF2, 0.49 (43%) in r²SCAN+rVV10, 0.33 (29%) in optB88-vdW and 0.29 (25%) in RPBE. In rev-vdW-DF2, all of them were too strong. RPBE's error is mostly that of NH₃ and two alkanes, which it binds too weakly or not at all. In rev-vdW-DF2, 7 differences between them of over 0.2 eV (0.61 on average) were 25% off, and 100% had the right sign. So rev-vdW-DF2 missed our pass mark (0.2 eV and 25%, with differences under 50% off and 85% right in sign). Trends between faces are barely tested. No measured case had a halogen, a precursor or a large ligand, or was on Mo or a compound.", "In all 26 whole reactions that were checked against tabulated enthalpies (of metal halides, carbonyls and RuO₄), all four methods put the way from the gaseous precursor to the film too far uphill, by a mean 1.6 to 1.9 eV a molecule (47% to 57% of the mean size). Their spread doesn't show this error, and how it's shared among the steps is unknown.", "A random 75 early fragments were searched again, about three times as hard and from another seed. In rev-vdW-DF2 that found a state over 0.1 eV lower (3% of a mean formation energy) in 6 of them, by at most 0.8 eV. The larger ones among them had had about 50 to 65 starts on PET-MAD, where later ones have 112."], "first_starts_that_became_something_else_on_PET-MAD": {"Ta(CH3)* + CH3*": 1}, "formation_energy_eV": {"reaction": "Ta(solid) + 2 CH4(g) → Ta(CH3)2* + H2(g)", "rev-vdW-DF2": 1.86, "r²SCAN+rVV10": 1.92, "optB88-vdW": 1.76, "RPBE": 2.28, "range": "0.52 eV, 27% of their mean size (0.16 eV without RPBE)", "signs": "agree"}, "in_rev-vdW-DF2": {"bonded": "Ta to 4 Al and 1 Ta", "bonds_to_the_slab_Å": {"Ta1–Ta(s)": [2.73], "Ta1–Al(s)": [2.85, 2.85, 2.86, 2.86]}, "own_bonds_Å": {"Ta1–C2": 2.17, "C2–H3": 1.11, "C2–H4": 1.11, "C2–H5": 1.1, "Ta1–C6": 2.17, "C6–H7": 1.11, "C6–H8": 1.11, "C6–H9": 1.1}, "bader_charge_e": -0.11, "bader_charges_e": {"Ta1": 0.91, "C2": -0.48, "H3": -0.01, "H4": -0.01, "H5": -0.01, "C6": -0.48, "H7": -0.01, "H8": -0.01, "H9": -0.01}, "work_function_eV": {"clean": 4.01, "with_it": 4.18}, "d_band_centre_of_the_bonded_atoms_when_clean_eV": 0.47, "largest_move_of_a_slab_atom_Å": 0.11, "wavenumbers_cm-1": "45 73 94 115 118 126 172 240 252 373 433 461 498 538 546 1130 1139 1346 1359 1360 1367 2839 2845 2894 2903 2981 2984", "poses_and_their_eV_above_it_on_the_structures_mesh": [["Ta to 4 Al and 1 Ta", 0.0], ["Ta to 4 Al and 1 Ta; C to 1 Al", 0.18], ["Ta to 4 Al and 1 Ta; C to 1 Al (×2)", 0.26], ["Ta to 5 Al and 1 Ta; C to 1 Al (×2)", 0.33], ["Ta to 5 Al; C to 1 Al (×2)", 0.42]], "structure_Å": "Ta1 0.00 0.00 1.38; C2 -1.70 0.00 2.73; H3 -1.57 -0.89 3.38; H4 -1.57 0.90 3.37; H5 -2.75 0.00 2.38; C6 1.70 0.00 2.72; H7 1.57 -0.89 3.36; H8 1.56 0.89 3.37; H9 2.75 0.00 2.38; Ta(s) -0.01 0.00 -1.35; Al(s) 1.35 -2.16 0.10; Al(s) -1.37 2.16 0.10; Al(s) -1.37 -2.16 0.10; Al(s) 1.35 2.16 0.10"}, "run_times": ["a search for a fragment's poses with the learned potential PET-MAD (93 atoms): 374 s on 16 vCPUs (AMD EPYC).", "relaxations with a learned potential, and not DFT (93 atoms): 33 s on one shared H100.", "rev-vdW-DF2 relaxation of a slab, 6 runs (84 to 93 atoms): 35 to 276 s each on 16 vCPUs (AMD EPYC, Intel Xeon).", "rev-vdW-DF2 single point on a slab, with a search for lower electronic states, 3 runs (84 to 93 atoms): 18 to 269 s each on 16 vCPUs (AMD EPYC).", "r²SCAN+rVV10 single point on a slab, with a search for lower electronic states, 2 runs (84 to 93 atoms): 126 to 223 s each on 16 vCPUs (AMD EPYC).", "optB88-vdW single point on a slab, with a search for lower electronic states, 2 runs (84 to 93 atoms): 29 to 160 s each on 16 vCPUs (AMD EPYC, Intel Xeon).", "RPBE single point on a slab, with a search for lower electronic states, 2 runs (84 to 93 atoms): 28 to 53 s each on 16 vCPUs (AMD EPYC).", "rev-vdW-DF2 force constants of an adsorbate by finite differences in the DFT code, 2 runs (93 atoms): 610 to 838 s each on 16 vCPUs (Intel Xeon)."]}